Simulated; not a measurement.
{"property": "adsorption energy", "adsorbate": "NO", "adsorbate_name": "nitric oxide", "adsorbate_formula": "NO", "surface": "a free monolayer of h-BN", "series": ["Adsorption of light diatomic gases on a free monolayer of h-BN, changing the molecule", "Adsorption of NO on layered materials, changing the material"], "definition": "The energy of the slab with one adsorbate, less those of the relaxed clean slab and the free adsorbate, so that a negative one means binding. It has no zero-point, thermal or spin–orbit term.", "method": "Plane-wave PAW DFT, with a dipole correction and Gaussian smearing of 0.01 eV, extrapolated to none. r²SCAN+rVV10 relaxed the slabs at a cutoff of 570 eV with the Γ point. rev-vdW-DF2, RPBE-D3, HSE06-D3 and ωB97M-V are self-consistent single points on those structures, at 510 eV (570 for ωB97M-V). D3 is the dftd3 library's, with zero damping for RPBE and Becke–Johnson damping for HSE06. The free adsorbate is in a box, at Γ. The DFT code's cutoffs are the middle of a smooth edge, and its single points have its search for lower electronic states. Its runs with the adsorbate are spin-polarised, with the total moment held.", "slab": "The sheet has the bulk crystal's lattice, and one atom is held so that it can't drift. Its cell has 25 B and 25 N, and one adsorbate on one side, which is 0.74 per nm².", "search": "The learned potential PET-MAD with D3 proposed poses from 80 starts and 24 further moves. DFT took a few steps in 11 trials, and went on to relax 4. The search was for the whole molecule, and didn't look for its reactions, whose products may lie much lower. Starts were put in contact, so a barrier may lie between the gas and a structure here.", "known_errors": "Against 9 measured energies of hydrocarbons, N₂ and CO on graphite or graphene, r²SCAN+rVV10 passed our check. It missed them by 0.01 eV on average (3% of their mean), and changes between like cases by 0.02 eV (7%). The other methods' errors in the energies were 6% in rev-vdW-DF2 and 6% in RPBE-D3. None of those adsorbates was a radical or a reactive fragment, so this case counts as unchecked. In 76 adsorptions of molecules on silicon and, less often, its oxide and nitride, mostly weak ones, the mean differences from our values corrected to CCSD(T) were 8% (0.05 eV) for r²SCAN+rVV10, 10% for rev-vdW-DF2, 12% for ωB97M-V, 15% for RPBE-D3 and 17% for HSE06-D3. In 70 random cases, two searches that were at least as thorough as this one differed by over 0.05 eV in five (by up to 1.2 eV, or about 50%), and in a sixth only one of them found a minimum with the molecule whole. So a lower structure is missed in a few per cent or more. In 25 cases, 1.3 to 2 times the area moved the energy by 0.02 eV on average (1%), and 0.19 at most. In 27 cases on nine crystalline faces, a slab half as thick again moved it by 0.01 eV on average (1%) and 0.08 at most, but on rutile TiO₂(110) the thickness moved it by up to 0.3 eV (12%).", "adsorption_energy_eV": {"r²SCAN+rVV10": -0.15, "rev-vdW-DF2": -0.14, "RPBE-D3": -0.13, "HSE06-D3": -0.11, "ωB97M-V": -0.13}, "agreement": "The 5 functionals agree on the sign. They span 0.04 eV, or 27% of r²SCAN+rVV10's value.", "in_r²SCAN+rVV10": {"geometry": {"about": "A bond here is a distance within 0.4 Å of the sum of two covalent radii, or 0.3 Å with H.", "binding": "No atom of it is within bonding distance of the surface, and it has no ordinary hydrogen bond.", "pair_that_comes_nearest_to_a_bond_ang": {"adsorbate N to surface B": 3.01}, "height_of_its_lowest_N_over_the_outermost_B_and_N_ang": 2.83, "its_most_changed_bonds_free_and_adsorbed_ang": {"N–O": [[1.146, 1.149]]}, "largest_move_in_the_slab_but_for_H_ang": {"B": 0.05}, "shortest_distance_to_its_periodic_images_ang": 11.37}, "parts_of_the_energy_eV": {"straining_the_slab": 0.0, "straining_the_adsorbate": 0.0, "joining_the_two_in_those_shapes": -0.15}, "rVV10's_term_within_the_whole_eV": -0.08, "bader_charges_e": {"net_on_the_adsorbate's_atoms": -0.03}, "dipole_of_the_free_adsorbate_debye": 0.18, "shift_of_the_vacuum_level_on_adsorption_eV": 0.03, "moments_muB": {"free_adsorbate": 1.0, "clean_slab": 0.0, "slab_with_the_adsorbate": 1.0, "of_which_on_the_adsorbate_by_hirshfeld": 0.98}, "vibrations": {"about": "Harmonic and unscaled. The slab is fixed. Modes against the surface are rough, and those under 100 cm⁻¹ aren't listed.", "free_per_cm": [1957], "adsorbed_per_cm": [1924, 138], "change_of_zero_point_energy_on_adsorption_eV": 0.02}, "structure": {"about": "In Å, from the slab's nearest atom, with z along the outward normal.", "cell_ang": [[12.503, 0.0, 0.0], [-6.251, 10.828, 0.0], [0.0, 0.0, 17.0]], "adsorbate": ["N -0.31 0.50 2.85", "O 0.25 1.48 3.05"], "nearest_atoms_of_the_slab": ["N 0.00 0.00 0.00", "B -1.25 0.72 0.00", "B 1.25 0.72 0.00", "N 1.25 2.16 0.00", "B 0.00 2.89 0.01", "N -1.25 2.16 0.00", "B 0.00 -1.45 0.01", "N -2.50 0.00 0.00", "N -1.25 -2.17 0.02", "N 2.50 0.00 0.01"]}}, "orbital_levels_from_the_vacuum_eV": {"about": "A thin slab's edges differ from a thick crystal's, and may be those of either face. An empty level within 1.2 eV of the vacuum is left out.", "r²SCAN+rVV10": {"clean_slab_over_the_whole_zone": {"highest_filled": -6.03}, "free_adsorbate": {"highest_filled": -4.91, "lowest_empty": -3.91}, "clean_slab_on_the_mesh": {"highest_filled": -6.44}, "with_the_adsorbate_on_the_mesh": {"highest_filled": -4.86, "lowest_empty": -3.8, "shares_of_those_on_the_adsorbate": [0.98, 0.96]}}, "HSE06": {"clean_slab_over_the_whole_zone": {"highest_filled": -6.57}, "free_adsorbate": {"highest_filled": -5.95, "lowest_empty": -3.13}, "clean_slab_on_the_mesh": {"highest_filled": -7.0}, "with_the_adsorbate_on_the_mesh": {"highest_filled": -5.89, "lowest_empty": -3.03, "shares_of_those_on_the_adsorbate": [0.98, 0.96]}}}, "runs_below": "They are those on the slab with its adsorbate, and any that ran out of memory. The references' had like inputs, and are left out with their warnings. The first steps were stopped after six on purpose, which the DFT code can call a failure.", "run_times": ["search for poses with the learned potential PET-MAD-S 1.6.0 and D3 (52 atoms): 364 s on 16 vCPUs (AMD EPYC).", "r²SCAN+rVV10 first steps from several poses in the DFT code, 3 runs (52 atoms): 268 to 306 s each on 8 vCPUs (AMD EPYC).", "r²SCAN+rVV10 relaxation, 3 runs (52 atoms): 125 to 330 s each on 8 vCPUs (AMD EPYC).", "r²SCAN+rVV10 forces at displaced structures, for vibrations, in the DFT code (52 atoms): 344 s on 8 vCPUs (AMD EPYC).", "r²SCAN+rVV10 single point (52 atoms): 313 s on 8 vCPUs (Intel Xeon).", "rev-vdW-DF2 and RPBE single points (52 atoms): 104 s on 8 vCPUs (Intel Xeon).", "HSE06 single point (52 atoms): 521 s on 8 vCPUs (AMD EPYC).", "ωB97M-V single point (52 atoms): 1,992 s on 8 vCPUs (Intel Xeon)."]}